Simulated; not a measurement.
{"material": "ZrO2 with Ge on 6.25% of the cation sites, with the dopants filling adjacent cation planes in turn, normal to the polar phase's c axis, stress-free", "series": ["ZrO2 with 2 Ge on cation sites, in a cell of 32 formula units, stress-free: the dopants' arrangement changes", "ZrO2 with 2 X on cation sites, in a cell of 32 formula units, with the dopants filling adjacent cation planes in turn, normal to the polar phase's c axis, stress-free: the element X changes", "ZrO2 with n Ge on cation sites, in a cell of 32 formula units, with the dopants filling adjacent cation planes in turn, normal to the polar phase's c axis, stress-free: the number n changes"], "method": "Plane-wave PAW DFT in our DFT code, with static nuclei, in a neutral periodic cell of 32 formula units, Zr30Ge2O64. Structures were searched with the learned potential PET-MAD, which also proposed the steps, and relaxed on r²SCAN+rVV10's forces at the k-point (¼, ¼, ¼). Values in r²SCAN, PBEsol and LDA are each relaxed again in that functional, on its own lattice, and HSE06's are single points on the r²SCAN+rVV10 structures. Energies, gaps and charges are taken on four k-points that include Γ, after a search for lower electronic states, which also tries spin in the main method, and in the others if the gap is narrow. A gap is between the last filled and the first empty level there, a defect's included. The smooth cutoff is centred at 570 eV, or 510 eV in HSE06. The cell's edges are free and its angles held. The polar phase's long axis is a, its polar and spacer layers alternate along b, and its polar axis is c. Space groups are those of the pure oxides. The starting state was tested for a plateau by relaxing its atoms further, towards 0.001 eV/Å, and then its cell if they moved, and any fall of over 0.5 meV per formula unit was kept. The reversed states and any minimum on a route weren't tested so. Coordinations are Hoppe's effective ones, with their weighted bond lengths. The dopants' and vacancies' sites aren't searched again in the reversed state, so it can differ in energy. Uniform reversal is a climbing elastic band on which the rows of anions along c are held in step, as is the ions' net shift along a and b. The atoms are otherwise free. A barrier is its top over the starting state. That top wasn't tested for a second unstable direction, so a lower way may lie beside it. The polarisation is half the charge that a reversal moves along c, by Berry phases. Those phases, and the images' and the reversed state's energies, are at (¼, ¼, ¼). The steepest slope is the field along c at which the band's own path would run downhill throughout. Nothing is relaxed in a field, so it only estimates the intrinsic coercive field. Real films switch by nuclei and moving walls, at lower fields. The free path holds no atoms, and its barrier depends on the cell's size. It was searched with PET-MAD, on which its way between the saddles rests. The other methods have only the saddle that is highest in the main one.", "known_errors": ["The checks against measurements give mean differences, for r²SCAN+rVV10 unless another method is named. Our marks were set beforehand. A value's is in brackets, and changes between compositions or stresses have to be within 50% of their size, with 80% going the right way.", "The polarisation by the tetragonal route, against spontaneous ones inferred from Y-doped HfO2 films: 12% off on 3 values (mark 20%). This met our marks.", "That polarisation, against √3 times the remanent one of (111) HfO2 films with Ce, Y or Zr: 2.1 times as large on 5 values (mark 20%); the changes are 46% off; 2 of 2 go the right way. This missed our marks. A remanent value counts only the part of a film that is polar and switches.", "The steepest slope of a uniform reversal's energy against its polarisation, on the route where it's least, against the coercive fields along c of (111) HfO2 films with Ce, Y or Zr: 7.7 times as large on 5 values (mark 50%). This missed our marks. Films switch by nuclei and moving walls.", "Barriers have no measured values. Other dopants weren't checked, nor the effects of vacancies or strain.", "VASP's r²SCAN+rVV10 differs by 4% on 22 barriers (of 74 meV per formula unit on average).", "In undoped crystals, on 24 barriers (of 106 meV per formula unit on average), the differences from the RPA are 5% for r²SCAN+rVV10, 7% for r²SCAN, 5% for PBEsol, 9% for LDA and 12% for HSE06.", "The free path is searched twice, the second time harder, and the lower sound one is kept. ", "Our DFT code warns that the Berry phases' mesh is coarse, but 2×2×4 k-points changed 15 polarisations by 0.3% at most.", "Another quasi-random arrangement of the dopants changed 48 uniform barriers by 11% on average, and 37 meV per formula unit at most."], "doubts": ["Some of these results are doubtful; see the notes after them."], "starting_state": {"r²SCAN+rVV10": {"a_b_c_A": [5.295, 5.051, 5.068], "volume_per_cation_site_A3": 33.88, "by_element": {"Ge": {"coordination": 4.7, "bond_A": 1.867, "bader_charge_e": 2.5}, "Zr": {"coordination": 6.5, "bond_A": 2.135, "bader_charge_e": 2.69}, "O": {"coordination": 3.1, "bond_A": 2.11, "bader_charge_e": -1.34}}, "mean_anion_shifts_from_fluorite_A": {"tetragonal_along_a": 0.381, "polar_along_c": 0.227, "antipolar_along_c": 0.239}}, "gap_eV": {"r²SCAN+rVV10": 4.29, "HSE06": 5.43}}, "uniform_reversal": {"by the tetragonal structure": {"motion": "The threefold oxygens go back through their fluorite sites, and the same layers end polar.", "barrier_meV_per_formula_unit": {"r²SCAN+rVV10": 4.5, "r²SCAN": 3.8, "PBEsol": 8.1, "LDA": 7.0, "HSE06": 4.4}, "polarisation_uC_per_cm2": {"r²SCAN+rVV10": 41.7, "r²SCAN": 38.9, "PBEsol": 44.7, "LDA": 47.2}, "steepest_slope_as_a_field_there_and_back_MV_per_cm": {"r²SCAN+rVV10": [8.4, 8.3], "r²SCAN": [6.9, 7.0], "PBEsol": [7.9, 7.9], "LDA": [11.1, 11.1]}, "reversed_state's_energy_meV_per_formula_unit": {"r²SCAN+rVV10": 0.0, "r²SCAN": 0.0, "PBEsol": 0.0, "LDA": 0.0}, "r²SCAN+rVV10": {"tetragonal_minimum": "yes", "note": "A structure on the way lies below both polar states, so they're only metastable against it.", "anions'_mean_travel_against_the_cations_A": 0.454, "effective_charge_of_an_anion_over_that_travel_e": -1.94, "images": {"charge_switched_uC_per_cm2": [0.0, 11.7, 17.8, 24.6, 32.4, 41.7, 50.9, 58.7, 65.6, 71.7, 77.7, 83.3], "energy_meV_per_formula_unit": [0.0, 2.2, 4.5, 1.9, -7.1, -20.4, -27.9, -20.4, -7.2, 1.9, 4.5, 2.2, 0.0], "largest_force_left_eV_per_A": 0.03}}, "top": {"r²SCAN+rVV10": {"a_b_c_A": [5.276, 5.071, 5.071], "volume_per_cation_site_A3": 33.92, "by_element": {"Ge": {"coordination": 4.2, "bond_A": 1.827, "bader_charge_e": 2.5}, "Zr": {"coordination": 6.3, "bond_A": 2.13, "bader_charge_e": 2.69}, "O": {"coordination": 3.0, "bond_A": 2.099, "bader_charge_e": -1.34}}, "mean_anion_shifts_from_fluorite_A": {"tetragonal_along_a": 0.355, "polar_along_c": -0.159, "antipolar_along_c": -0.151}}, "gap_eV": {"r²SCAN+rVV10": 4.5, "HSE06": 5.63}}}, "with the layers changing roles": {"motion": "The spacer layers turn polar as the polar ones turn into spacers. Halfway is the Pbcn structure, or the tetragonal one where the antipolar shift vanishes.", "barrier_meV_per_formula_unit": {"r²SCAN+rVV10": 7.0, "r²SCAN": 6.9, "PBEsol": 11.3, "LDA": 9.0, "HSE06": 8.4}, "polarisation_uC_per_cm2": {"r²SCAN+rVV10": 43.7, "r²SCAN": 41.3, "PBEsol": 45.8, "LDA": 48.2}, "steepest_slope_as_a_field_there_and_back_MV_per_cm": {"r²SCAN+rVV10": [5.1, 7.1], "r²SCAN": [4.1, 6.7], "PBEsol": [5.1, 7.7], "LDA": [7.9, 8.5]}, "reversed_state's_energy_meV_per_formula_unit": {"r²SCAN+rVV10": -13.6, "r²SCAN": -11.9, "PBEsol": -12.4, "LDA": -13.9}, "antipolar_shift_near_halfway_A": {"r²SCAN+rVV10": 0.01, "r²SCAN": 0.01, "PBEsol": 0.01, "LDA": 0.01}, "r²SCAN+rVV10": {"anions'_mean_travel_against_the_cations_A": 0.475, "effective_charge_of_an_anion_over_that_travel_e": -1.94, "images": {"charge_switched_uC_per_cm2": [0.0, 14.5, 24.2, 32.5, 39.1, 40.7, 42.0, 44.7, 49.8, 57.5, 66.4, 77.1, 87.4], "energy_meV_per_formula_unit": [0.0, 6.9, 1.2, -7.5, -12.5, -12.5, -12.6, -11.9, -8.1, 0.0, -1.7, -13.6], "largest_force_left_eV_per_A": 0.05}}, "top": {"r²SCAN+rVV10": {"a_b_c_A": [5.268, 5.074, 5.067], "volume_per_cation_site_A3": 33.86, "by_element": {"Ge": {"coordination": 4.5, "bond_A": 1.843, "bader_charge_e": 2.5}, "Zr": {"coordination": 6.3, "bond_A": 2.13, "bader_charge_e": 2.69}, "O": {"coordination": 3.0, "bond_A": 2.101, "bader_charge_e": -1.34}}, "mean_anion_shifts_from_fluorite_A": {"tetragonal_along_a": 0.346, "polar_along_c": 0.142, "antipolar_along_c": 0.134}}, "gap_eV": {"r²SCAN+rVV10": 4.5, "HSE06": 5.62}}}, "across the cation planes": {"motion": "The threefold oxygens go on through a plane of cations, by the Pbcm structure. That moves charge the opposite way to the other two routes.", "barrier_meV_per_formula_unit": {"r²SCAN+rVV10": 147.0, "r²SCAN": 163.9, "PBEsol": 146.7, "LDA": 138.4, "HSE06": 189.1}, "polarisation_uC_per_cm2": {"r²SCAN+rVV10": 78.1, "r²SCAN": 80.1, "PBEsol": 75.9, "LDA": 75.3}, "steepest_slope_as_a_field_there_and_back_MV_per_cm": {"r²SCAN+rVV10": [15.3, 15.2], "r²SCAN": [17.3, 17.4], "PBEsol": [15.4, 15.4], "LDA": [15.5, 15.4]}, "reversed_state's_energy_meV_per_formula_unit": {"r²SCAN+rVV10": 0.0, "r²SCAN": 0.0, "PBEsol": 0.0, "LDA": 0.0}, "r²SCAN+rVV10": {"anions'_mean_travel_against_the_cations_A": 0.813, "effective_charge_of_an_anion_over_that_travel_e": -2.03, "images": {"charge_switched_uC_per_cm2": [0.0, 8.5, 19.3, 35.6, 54.2, 78.2, 102.2, 121.0, 137.2, 147.8, 156.3], "energy_meV_per_formula_unit": [0.0, 6.6, 33.2, 83.6, 125.2, 146.8, 125.0, 82.9, 32.7, 6.6, 0.0], "largest_force_left_eV_per_A": 0.03}}, "top": {"r²SCAN+rVV10": {"a_b_c_A": [5.266, 4.978, 4.986], "volume_per_cation_site_A3": 32.68, "by_element": {"Ge": {"coordination": 5.4, "bond_A": 1.936, "bader_charge_e": 2.47}, "Zr": {"coordination": 6.2, "bond_A": 2.129, "bader_charge_e": 2.67}, "O": {"coordination": 3.0, "bond_A": 2.101, "bader_charge_e": -1.33}}, "mean_anion_shifts_from_fluorite_A": {"tetragonal_along_a": 0.367, "polar_along_c": 0.623, "antipolar_along_c": 0.623}}, "gap_eV": {"r²SCAN+rVV10": 3.84, "HSE06": 4.95}}}}, "easiest_uniform_route": {"r²SCAN+rVV10": "by the tetragonal structure", "r²SCAN": "by the tetragonal structure", "PBEsol": "by the tetragonal structure", "LDA": "by the tetragonal structure or with the layers changing roles (within 2 meV)", "HSE06": "by the tetragonal structure"}, "lowest_free_path_found": {"search": "PET-MAD relaxed 14 paths, towards 3 reversed states. The one that was kept, by its r²SCAN+rVV10 top, began as the route with the layers changing roles, taken as a moving front. It has 2 high summits in PET-MAD, of which r²SCAN+rVV10 refined 1.", "barrier_meV_per_formula_unit": {"r²SCAN+rVV10": 2.3, "r²SCAN": 1.6, "PBEsol": 4.6, "LDA": 4.0, "HSE06": 1.5}, "PET-MAD": {"deepest_well_on_the_way_under_both_polar_states_meV_per_formula_unit": 8}, "r²SCAN+rVV10": {"barrier_eV_per_cell": 0.07, "barrier_over_the_lowest_uniform_one": 0.51, "rows_of_oxygen_at_the_top": {"under a fifth of the way": 13, "on their way": 3, "over four fifths of the way": 0}}, "top": {"r²SCAN+rVV10": {"a_b_c_A": [5.282, 5.069, 5.071], "volume_per_cation_site_A3": 33.94, "by_element": {"Ge": {"coordination": 4.1, "bond_A": 1.821, "bader_charge_e": 2.5}, "Zr": {"coordination": 6.4, "bond_A": 2.132, "bader_charge_e": 2.69}, "O": {"coordination": 3.0, "bond_A": 2.1, "bader_charge_e": -1.34}}, "mean_anion_shifts_from_fluorite_A": {"tetragonal_along_a": 0.365, "polar_along_c": 0.181, "antipolar_along_c": 0.176}}, "gap_eV": {"r²SCAN+rVV10": 4.44, "HSE06": 5.57}}}, "changes": {"from": "ZrO2 with Ge on 6.25% of the cation sites, stress-free", "the barrier to uniform reversal by the tetragonal structure, in meV per formula unit": {"r²SCAN+rVV10": -14.7, "r²SCAN": -13.5, "PBEsol": -12.7, "LDA": -15.0, "HSE06": -12.5, "methods_agree_on_the_sign": "yes", "note": "The other case's record lists a doubt on this."}, "the barrier to uniform reversal with the layers changing roles, in meV per formula unit": {"r²SCAN+rVV10": -7.4, "PBEsol": -5.1, "HSE06": -6.7, "methods_agree_on_the_sign": "yes among these, but there is no value in r²SCAN", "note": "The other case's record lists a doubt on this."}, "the barrier to uniform reversal across the cation planes, in meV per formula unit": {"r²SCAN+rVV10": 3.7, "r²SCAN": 3.1, "PBEsol": 3.5, "LDA": 3.5, "HSE06": 5.5, "methods_agree_on_the_sign": "yes"}, "the barrier on the lowest free path found, in meV per formula unit": {"r²SCAN+rVV10": -2.5, "r²SCAN": -3.0, "PBEsol": -3.1, "LDA": -1.5, "HSE06": -3.2, "methods_agree_on_the_sign": "too close to tell", "note": "The other case's record lists a doubt on this."}, "the polarisation that reverses by the tetragonal structure, in μC/cm²": {"r²SCAN+rVV10": -1.9, "r²SCAN": -1.8, "PBEsol": -0.6, "LDA": -0.8, "methods_agree_on_the_sign": "yes"}, "the polarisation that reverses across the cation planes, in μC/cm²": {"r²SCAN+rVV10": 1.1, "r²SCAN": 1.1, "PBEsol": 0.1, "LDA": 0.1, "methods_agree_on_the_sign": "too close to tell"}}, "r²SCAN+rVV10_structure_at_the_top_by_the_tetragonal_structure": {"cell_A": [[10.551, 0.0, 0.0], [0.0, 10.142, 0.0], [0.0, 0.0, 10.142]], "fractional_positions": {"Ge": "0.9967 0.9963 0.0166; 0.7315 0.7507 0.0230", "Zr": "0.9855 0.0040 0.5237; 0.0087 0.2419 0.2708; 0.0052 0.2424 0.7805; 0.9936 0.5019 0.0261; 0.9836 0.5068 0.5297; 0.0077 0.7478 0.2676; 0.0077 0.7510 0.7804; 0.2631 0.0079 0.2806; 0.2619 0.0042 0.7756; 0.2435 0.2465 0.0314; 0.2323 0.2445 0.5291; 0.2578 0.5059 0.2770; 0.2540 0.5034 0.7771; 0.2459 0.7512 0.0226; 0.2335 0.7429 0.5253; 0.4912 0.0067 0.0275; 0.4900 0.0077 0.5264; 0.5142 0.2476 0.2799; 0.5072 0.2461 0.7740; 0.4912 0.5043 0.0230; 0.4863 0.5057 0.5246; 0.5133 0.7467 0.2759; 0.5053 0.7422 0.7744; 0.7605 0.9906 0.2642; 0.7564 0.0075 0.7766; 0.7381 0.2463 0.0209; 0.7420 0.2450 0.5216; 0.7650 0.5032 0.2741; 0.7567 0.5126 0.7828; 0.7376 0.7434 0.5295", "O": "0.1577 0.1316 0.1676; 0.1043 0.1146 0.4075; 0.1380 0.1151 0.6620; 0.0978 0.1057 0.9208; 0.0868 0.3604 0.1216; 0.1682 0.3527 0.3680; 0.0721 0.3526 0.6197; 0.1629 0.3487 0.8686; 0.1526 0.6292 0.1499; 0.1025 0.6143 0.3993; 0.1365 0.6137 0.6512; 0.1020 0.6146 0.8996; 0.0783 0.8707 0.1054; 0.1691 0.8539 0.3636; 0.0747 0.8526 0.6160; 0.1736 0.8480 0.8582; 0.4017 0.1416 0.1484; 0.3572 0.1403 0.4027; 0.3895 0.1362 0.6506; 0.3534 0.1351 0.8999; 0.3312 0.4019 0.1176; 0.4187 0.3989 0.3663; 0.3232 0.3980 0.6174; 0.4127 0.3930 0.8695; 0.4033 0.6405 0.1450; 0.3547 0.6393 0.3977; 0.3871 0.6375 0.6481; 0.3528 0.6344 0.8973; 0.3307 0.9018 0.1182; 0.4236 0.8986 0.3668; 0.3267 0.8976 0.6144; 0.4201 0.8930 0.8716; 0.6507 0.1159 0.1450; 0.6067 0.1109 0.3964; 0.6424 0.1145 0.6466; 0.6034 0.1115 0.8942; 0.5861 0.3639 0.1247; 0.6706 0.3536 0.3684; 0.5720 0.3504 0.6134; 0.6612 0.3597 0.8719; 0.6620 0.6262 0.1343; 0.6060 0.6088 0.3913; 0.6371 0.6123 0.6455; 0.6001 0.6112 0.8906; 0.5863 0.8629 0.1245; 0.6700 0.8529 0.3741; 0.5803 0.8582 0.6262; 0.6757 0.8503 0.8836; 0.9099 0.0981 0.1307; 0.8535 0.1355 0.3825; 0.8906 0.1381 0.6405; 0.8472 0.1536 0.8823; 0.8418 0.3686 0.1303; 0.9191 0.3921 0.3746; 0.8196 0.4011 0.6193; 0.9144 0.4061 0.8659; 0.9126 0.6033 0.1703; 0.8537 0.6363 0.4060; 0.8876 0.6376 0.6617; 0.8449 0.6508 0.9214; 0.8304 0.8494 0.1262; 0.9187 0.8957 0.3660; 0.8294 0.8931 0.6250; 0.9266 0.9149 0.8757"}}, "notes_on_the_results": {"doubts": ["In r²SCAN+rVV10 the band by the tetragonal structure passes through a structure 28 meV per formula unit below both polar states. The barrier that is given counts from the start, and the climb out of that structure is larger."]}, "run_times": ["tighter r²SCAN+rVV10 relaxations of the phases in our DFT code, 4 runs (96 atoms): 33 to 168 s each on 8 vCPUs (AMD EPYC, Intel Xeon).", "one route's r²SCAN+rVV10 relaxations and elastic bands in our DFT code, with starts and steps from PET-MAD, 3 runs (96 atoms): 946 to 1,290 s each on 8 vCPUs (AMD EPYC, Intel Xeon).", "a search for paths with PET-MAD, and its r²SCAN+rVV10 saddles in our DFT code, 2 runs (96 atoms): 713 to 1,878 s each on 16 vCPUs (AMD EPYC, Intel Xeon).", "r²SCAN+rVV10 single points in our DFT code, with a search for lower electronic states and Bader charges (96 atoms): 2,579 s on 8 vCPUs (Intel Xeon).", "the phases, bands and saddle relaxed again in r²SCAN, in our DFT code, with steps from PET-MAD (96 atoms): 1,341 s on 8 vCPUs (AMD EPYC).", "tighter r²SCAN relaxations of the phases in our DFT code (96 atoms): 172 s on 8 vCPUs (AMD EPYC).", "r²SCAN single points in our DFT code, with a search for lower electronic states (96 atoms): 478 s on 8 vCPUs (AMD EPYC).", "the phases, bands and saddle relaxed again in PBEsol, in our DFT code, with steps from PET-MAD (96 atoms): 1,568 s on 8 vCPUs (AMD EPYC).", "tighter PBEsol relaxations of the phases in our DFT code (96 atoms): 843 s on 8 vCPUs (Intel Xeon).", "PBEsol single points in our DFT code, with a search for lower electronic states (96 atoms): 127 s on 8 vCPUs (AMD EPYC).", "the phases, bands and saddle relaxed again in LDA, in our DFT code, with steps from PET-MAD (96 atoms): 4,199 s on 8 vCPUs (Intel Xeon).", "tighter LDA relaxations of the phases in our DFT code (96 atoms): 468 s on 8 vCPUs (Intel Xeon).", "LDA single points in our DFT code, with a search for lower electronic states (96 atoms): 156 s on 8 vCPUs (AMD EPYC).", "HSE06 single points in our DFT code, with a search for lower electronic states (96 atoms): 4,095 s on 16 vCPUs (Intel Xeon).", "r²SCAN+rVV10 single points in our DFT code, with a search for lower electronic states and Berry phases (96 atoms): 3,963 s on 8 vCPUs (Intel Xeon).", "r²SCAN single points in our DFT code, with a search for lower electronic states and Berry phases (96 atoms): 1,600 s on 8 vCPUs (Intel Xeon).", "PBEsol single points in our DFT code, with a search for lower electronic states and Berry phases (96 atoms): 415 s on 8 vCPUs (AMD EPYC).", "LDA single points in our DFT code, with a search for lower electronic states and Berry phases (96 atoms): 432 s on 8 vCPUs (Intel Xeon)."]}